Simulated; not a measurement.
{"formula": "BaSO4", "space_group": "Pnma", "property": "relaxed structure and ground state", "method": {"name": "vdW-DF2", "program": "VASP 6.6.1", "in_general": "The crystal is relaxed with density functional theory in VASP, a plane-wave PAW code, using vdW-DF2, a nonlocal van der Waals functional, with spin. DFT starts from a learned potential's guess (PET-MAD or PET-OMat) where that lies near the starting structure, and from the starting structure too where the guess goes far. A few collinear magnetic orders are tried wherever a moment survives, and the relaxation keeps the starting symmetry unless such an order lowers it. All this is at 0 K, for perfectly ordered crystals, without zero-point energy, spin–orbit coupling or a Hubbard U. VASP gives the energies, forces and stresses, and our own optimiser moves the atoms and the cell, with the stress corrected for the finite cutoff."}, "values": {"volume_Å3_per_atom": 15.45, "density_g_per_cm3": 4.18, "formation_energy_eV_per_atom": -2.315, "band_gap_eV": 5.71, "least_direct_gap_eV": 5.77, "magnetic_order": "none"}, "structure": {"cell": {"a": 9.051, "b": 5.604, "c": 7.312}, "sites": [["Ba", "4c", 0.1844, 0.25, 0.1579], ["S", "4c", 0.0625, 0.25, 0.6893], ["O", "4c", 0.1844, 0.25, 0.5491], ["O", "4c", 0.4124, 0.25, 0.8951], ["O", "8d", 0.0798, 0.0308, 0.8103]], "relaxed_in": "vdW-DF2", "starting_structure": "a measured one from the Crystallography Open Database", "before_relaxation": {"space_group": "Pnma", "cell": {"a": 8.881, "b": 5.454, "c": 7.157}, "sites": [["Ba", "4c", 0.1845, 0.25, 0.1584], ["S", "4c", 0.0625, 0.25, 0.691], ["O", "4c", 0.1824, 0.25, 0.5501], ["O", "4c", 0.412, 0.25, 0.8927], ["O", "8d", 0.0806, 0.0301, 0.8111]]}}, "measured": ["Measured at 293 K: a = 8.881 Å, b = 5.454 Å and c = 7.157 Å (Paulsen et al., Zeitschrift für Kristallographie - New Crystal Structures, 2023; COD 8107510). The relaxed volume is 7.0% larger. In the measured cell, the relaxed fractional coordinates put every atom within 0.02 Å of its measured place."], "notes_on_the_results": {"notes": ["Relaxed BaSO₄: space group Pnma, 24 atoms in the primitive cell, 15.45 Å³ per atom, 4.18 g/cm³", "Neighbours: Ba has 12 O at 2.82 to 3.41 Å. S has 4 O (1 at 1.49, 1 at 1.51 and 2 at 1.52 Å). O1 has 1 S at 1.51 Å and 3 Ba (1 at 2.86 and 2 at 3.15 Å). O2 has 1 S at 1.49 Å and 3 Ba (1 at 2.82 and 2 at 3.41 Å). O3 has 1 S at 1.52 Å and 3 Ba (1 at 2.87, 1 at 2.88 and 1 at 2.98 Å). The shortest Ba–S distance is 3.60 Å.", "Formation energy: −2.315 eV per atom, from bcc Ba (space group Im-3m), orthorhombic S₈ (space group Fddd) and O₂ molecules.", "Magnetism: no moments survive from a start with parallel spins.", "Band gap (vdW-DF2): 5.71 eV, indirect, from a point near k = (0, 0, 0.33) to Γ. At their nearest, the two edges' k-points lie 0.29 Å⁻¹ apart. The least direct gap is 5.77 eV, at Γ. Here k is in the reciprocal axes of the conventional cell."]}, "run_times": {"this_calculation": ["The learned potential PET-MAD, first guess at the structure, which DFT may not use (24 atoms): 11 s on 4 vCPUs (Intel Xeon).", "VASP, vdW-DF2 single point, 2 runs (24 atoms): 2.0 min (18 k-points, spin-polarised, light settings) and 2.1 min (60 k-points) on 32 vCPUs (AMD EPYC).", "The learned potential PET-OMat, finite-difference Hessian to precondition DFT's relaxation (24 atoms): 15 s on 4 vCPUs (Intel Xeon).", "VASP, vdW-DF2 relaxation (24 atoms, 18 k-points, 5 steps): 5.1 min on 32 vCPUs (AMD EPYC).", "VASP, vdW-DF2 single point with band energies (24 atoms, 24 k-points, bands at 68 k-points): 6.6 min on 32 vCPUs (AMD EPYC).", "Together these used 8.5 vCPU-hours."]}}